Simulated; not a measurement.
{"formula": "KNaF2", "space_group": "R-3m", "property": "electric field gradients and quadrupole couplings", "method": {"name": "r²SCAN", "program": "dft", "known_error": "In our tests on 74 crystals, 83 quadrupole couplings of various elements lay typically 10% from the measured ones, and within 25% four times in five, though small ones can be far off."}, "notes": ["The gradients are for atoms at rest. Vzz is the tensor's principal value of largest size. A coupling is the size of eQVzz/h, for the isotope's tabulated quadrupole moment Q (Stone, IAEA, INDC(NDS)-0833, 2021).", "The remaining notes are on the crystal's structure and ground state.", "The gap of a halide in r²SCAN is typically 25 to 35% too narrow, by our tests."], "values": {"sites": {"K": {"Vzz_1e21_V_per_m2": -2.69, "asymmetry": 0.0, "isotope": "39K", "quadrupole_coupling_size_MHz": 3.92, "highest_NQR_line_MHz": 1.96}, "Na": {"Vzz_1e21_V_per_m2": 0.66, "asymmetry": 0.0, "Vzz_axis": "along c", "isotope": "23Na", "quadrupole_coupling_size_MHz": 1.67, "highest_NQR_line_MHz": 0.833}, "F": {"Vzz_1e21_V_per_m2": -0.22, "asymmetry": 0.0}}}, "structure": {"cell": {"a": 3.478, "c": 17.458}, "sites": [["K", "3a", 0, 0, 0], ["Na", "3b", 0, 0, 0.5], ["F", "6c", 0, 0, 0.2389]], "relaxed_in": "r²SCAN", "starting_structure": "a calculated one from the Alexandria database"}, "ground_state": {"method": "r²SCAN", "program": "dft", "energy_above_hull_meV_per_atom": 38, "magnetic_order": "none"}, "run_times": {"this_property": ["r²SCAN single point with electric field gradients (4 atoms, 784 k-points): 2 s on 4 vCPUs (AMD EPYC)."]}}